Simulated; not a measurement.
{"formula": "RbGaAl2Cl8", "space_group": "R-3", "property": "electric field gradients and quadrupole couplings", "method": {"name": "r²SCAN+rVV10", "program": "dft", "known_error": "In our tests on 74 crystals, 83 quadrupole couplings of various elements lay typically 10% from the measured ones, and within 25% four times in five, though small ones can be far off."}, "notes": ["The gradients are for atoms at rest. Vzz is the tensor's principal value of largest size. A coupling is the size of eQVzz/h, for the isotope's tabulated quadrupole moment Q (Stone, IAEA, INDC(NDS)-0833, 2021). A site's number counts its element's sites in the structure's order.", "The remaining notes are on the crystal's structure and ground state.", "The gap of a halide in r²SCAN+rVV10 is typically 25 to 35% too narrow, by our tests."], "values": {"sites": {"Rb": {"Vzz_1e21_V_per_m2": -1.95, "asymmetry": 0.0, "isotope": "87Rb", "quadrupole_coupling_size_MHz": 6.3, "highest_NQR_line_MHz": 3.15}, "Ga": {"Vzz_1e21_V_per_m2": -0.034, "asymmetry": 0.0, "isotope": "69Ga", "quadrupole_coupling_size_MHz": 0.139, "highest_NQR_line_MHz": 0.07}, "Al": {"Vzz_1e21_V_per_m2": -0.148, "asymmetry": 0.0, "isotope": "27Al", "quadrupole_coupling_size_MHz": 0.524, "highest_NQR_line_MHz": 0.157}, "Cl1": {"Vzz_1e21_V_per_m2": 10.9, "asymmetry": 0.0, "Vzz_axis": "along c (towards a neighbouring Al)", "isotope": "35Cl", "quadrupole_coupling_size_MHz": 21.6, "highest_NQR_line_MHz": 10.8}, "Cl2": {"Vzz_1e21_V_per_m2": 11.0, "asymmetry": 0.36, "Vzz_axis": "towards a neighbouring Al", "isotope": "35Cl", "quadrupole_coupling_size_MHz": 21.7, "highest_NQR_line_MHz": 11.1}}}, "structure": {"cell": {"a": 6.526, "c": 27.157}, "sites": [["Rb", "3a", 0, 0, 0], ["Ga", "3b", 0, 0, 0.5], ["Al", "6c", 0, 0, 0.2555], ["Cl", "6c", 0, 0, 0.3343], ["Cl", "18f", 0.0009, 0.3824, 0.437]], "relaxed_in": "r²SCAN+rVV10", "starting_structure": "a calculated one from the Alexandria database"}, "ground_state": {"method": "r²SCAN+rVV10", "program": "dft", "energy_above_hull_meV_per_atom": 24, "magnetic_order": "none"}, "notes_on_the_results": {"notes": ["By Löwdin's projections, Cl1's p orbital along the axis of Vzz holds 1.70 electrons, and the two across it 1.91 each on average; Cl2's p orbital along the axis of Vzz holds 1.69 electrons, and the two across it 1.89 each on average. These counts move charge from anions to cations, so they compare only between sites with like neighbours, and to about 0.03 electron. In our tests such counts followed large changes of a gradient, but not always those of about 10%."]}, "run_times": {"this_property": ["r²SCAN+rVV10 single point with electric field gradients (12 atoms, 196 k-points): 14 s on 16 vCPUs (Intel Xeon).", "r²SCAN+rVV10 single point (12 atoms, 196 k-points): 6 s on 16 vCPUs (AMD EPYC).", "Together these used 5.3 vCPU-minutes."]}}